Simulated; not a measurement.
{"formula": "FrFeS2", "space_group": "C2/c", "property": "refractive index and optical absorption", "method": {"name": "r²SCAN+rVV10 by independent particles, moved to HSE06's gap, without excitons, local fields, phonons or spin–orbit coupling", "program": "dft", "known_error": "We have no test on magnets, and in our tests on 54 other crystals with direct gaps over 1.2 eV, it missed the refractive index measured below the gap by 3% on average."}, "notes": ["In a magnet one shift for all transitions is crude, and those within an ion's own shell, which colour many such crystals, are missing.", "HSE06 can open a false gap in a magnetic chalcogenide, pnictide or intermetallic compound of V, Cr, Fe, Co or Ni that is really a metal, or make a real gap far too wide: in one of our tests three times the measured one.", "The onsets share the error of HSE06's gap. In our tests on 44 magnetic insulators of 3d metals, HSE06 missed the measured gap, mostly an edge of absorption, by 0.7 eV on average, and was usually too wide.", "Coordinates of k are in the reciprocal axes of the conventional cell.", "The remaining notes are on the crystal's structure and ground state.", "Nearly all the compounds of Fr from which the hull is built are copies of like elements' compounds, so a missing competing phase is likelier than usual.", "Without a U, the gap in r²SCAN+rVV10 of a compound with moments on an open d shell can be several times too narrow.", "r²SCAN+rVV10 can choose the wrong magnetic order, or give one to a crystal that really has none."], "values": {"refractive_index_at_long_wavelengths": 2.18, "electronic_permittivity": 4.75, "refractive_index_at_589_nm": 2.35, "refractive_index_at_589_nm_by_polarisation": {"along b": 2.21, "perpendicular to the bc plane": 2.24, "along c": 2.59}, "birefringence_at_long_wavelengths": 0.279, "birefringence_at_589_nm": 0.38, "abbe_number": 6.9, "onset_of_direct_absorption_at_1_per_μm_eV": 2.83, "onset_above_band_gap_eV": 0.25, "onset_of_direct_absorption_at_10_per_μm_eV": 3.08, "direct_absorption_at_589_nm_per_μm": 0, "efficiency_of_an_ideal_solar_cell_0.5_μm_thick_by_direct_absorption_percent": 5.8}, "structure": {"cell": {"a": 7.545, "b": 12.352, "c": 5.511, "beta": 111.13}, "sites": [["Fr", "4e", 0, 0.147, 0.25], ["Fe", "4e", 0, 0.5013, 0.25], ["S", "8f", 0.1781, 0.4002, 0.0901]], "relaxed_in": "r²SCAN+rVV10", "starting_structure": "a guess, made by putting other elements into another crystal's structure, with its cell estimated from like compounds, by learned potentials and a fit to DFT's volumes"}, "ground_state": {"method": "r²SCAN+rVV10", "program": "dft", "energy_above_hull_meV_per_atom": 0, "magnetic_order": "antiferromagnetic"}, "notes_on_the_results": {"notes": ["Every transition is moved up by 1.23 eV, which makes the least direct gap 2.83 eV, as in HSE06. The band gap in HSE06 is 2.58 eV, and without phonons nothing is absorbed between the two.", "The transition across r²SCAN+rVV10's least direct gap, at the zone-boundary point k = (0, 0, 0.5), is weak: its Kane energy 2|p|²/m is 0.21 eV, as a mean over polarisations. The first transition at that point whose mean Kane energy is 1 eV or more lies 1.67 eV higher.", "Some polarisation reaches 1 per μm at 2.83 eV, and at 3.01 eV all of them do, a spread of 0.18 eV. The first polarisation lies at 6° from a and the last at 9° from c, 72° apart.", "Up to 10 eV, the mean ε₂, smoothed by 0.1 eV, has 5 peaks, of which the lowest in energy and the most prominent are 5.6 at 3.4 eV, 5.0 at 4.0 eV, 4.0 at 5.3 eV and 4.0 at 8.1 eV.", "Sunlight (AM1.5G) offers 5.2 mA/cm² above the band gap of 2.58 eV, of which a film 500 nm thick on a mirror, with no reflection at its front, absorbs 2.8 by direct transitions. With only the radiative loss of a perfect absorber with that gap, a film's efficiency would be 5.8%."]}, "run_times": {"this_property": ["HSE06 single point with band energies (8 atoms, 30 k-points, bands at 5 k-points, spin-polarised): 40 s on 16 vCPUs (Intel Xeon).", "r²SCAN+rVV10 single point with independent-particle optics, 2 runs (8 atoms, 175 k-points, spin-polarised): 62 s (1 k-point for the optics, 26 empty bands) and 6.7 min (53 empty bands, k·p interpolation between the k-points) on 16 vCPUs (Intel Xeon).", "Together these used 2.2 vCPU-hours."]}}